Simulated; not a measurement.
{"formula": "Y10RhAl3", "space_group": "P6_3/mmc", "property": "surface energy and work function", "of": {"face": "(1 0 -1 1)", "terminations": ["2 Y, with 2 Y at 0.37 Å and 3 Y at 0.91 Å beneath it as cut", "Y, with 2 Al at 0.19 Å beneath it as cut"]}, "method": {"name": "r²SCAN on a slab", "program": "dft", "known_error": "In our r²SCAN tests, work functions were 0.2 eV too low on average and up to 0.7 (37 faces of 16 crystals), and five elements' mean surface energies within 21% of measurement; compounds' are untested."}, "notes": ["The surface stress is rough: in our test on one face of a metal, it went from 0.8 to 1.9 N/m with the mesh and the thickness.", "The cut breaks 23.6 Y–Y (3.51 to 3.65 Å), 13.0 Y–Al (3.05 to 3.51 Å), 1.6 Al–Al (3.28 Å) and 1.6 Y–Rh (2.79 to 3.49 Å) bonds per nm², for the two new faces together.", "The slab's two sides differ, so its energy and stress are their means, and any pair of numbers is in the order of the terminations.", "The slab is bare and stoichiometric. A learned potential (PET-OMat) chose its cut and starting positions, from which r²SCAN relaxed it, with its middle held. A reconstruction may have been missed, and no other thickness was tried."], "values": {"mean_surface_energy_J_per_m2": 1.19, "work_function_eV": [2.89, 3.16], "mean_tensile_surface_stress_averaged_over_directions_N_per_m": 1.1, "outer_atoms_move_out_from_slab_middle_A": [{"Y": -0.13}, {"Y": -0.17}]}, "structure": {"cell": {"a": 9.647, "c": 9.589}, "sites": [["Y", "2a", 0, 0, 0], ["Y", "6h", 0.542, 0.084, 0.25], ["Y", "12k", 0.2072, 0.4144, 0.0599], ["Rh", "2c", "1/3", "2/3", 0.25], ["Al", "6h", 0.8867, 0.7734, 0.25]], "relaxed_in": "r²SCAN", "starting_structure": "a calculated one from the Materials Cloud three-dimensional crystals database, as copied in the data set Massive Atomic Diversity", "slab": {"atoms": 56, "thickness_A": 12.6, "surface_cell": {"a": 9.65, "b": 13.6, "gamma": 69.2}}}, "ground_state": {"method": "r²SCAN", "program": "dft", "energy_above_hull_meV_per_atom": 2, "magnetic_order": "none"}, "notes_on_the_results": {"notes": ["Another cut of this face gives 1.21 J/m².", "Another cut of this face gives 1.21 J/m², as the mean of its two sides."]}, "run_times": {"this_property": ["The learned potential PET-OMat, first guess at the structure, which DFT may not use (28 atoms): 8 s on 4 vCPUs (Intel Xeon).", "The learned potential PET-OMat, screening and relaxations of candidate slabs, 3 runs (at most 112 atoms): from 62 s (1 face) to 3.7 min (13 faces) on 16 vCPUs, summing to 8.0 min.", "r²SCAN relaxation in a fixed cell, 7 runs (cell with vacuum): from 45 s (56 atoms, 16 k-points, 6 steps) to 6.7 min (112 atoms, 12 k-points, 6 steps) on 16 vCPUs, summing to 24 min.", "r²SCAN single point, 13 runs: from 14 s (28 atoms, 252 k-points) to 7.5 min (112 atoms, 12 k-points, cell with vacuum) on 16 vCPUs, summing to 38 min.", "Together these used 19 vCPU-hours.", "These runs were for 7 cuts of its faces together."]}}